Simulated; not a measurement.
{"film": "amorphous InGaZnO₄ of low density (5.53 g/cm³)", "defect": "an oxygen vacancy", "method": "Plane-wave PAW DFT in VASP 6.6.1, with the potentials In_d, Ga_d_GW, Zn, O and H, at 450 eV, in a periodic amorphous cell of about 72 metal atoms, made self-consistent at the one k-point (¼, ¼, ¼). Each run begins with a rough one in PBEsol, which in a charged cell gives a BRMIX warning, as it starts from neutral atoms. Every run is a single point at a structure that r²SCAN relaxed in our DFT code, in a cell that a learned potential had quenched. A defect's structure is a minimum from a search about one site. It needn't be the lowest there, nor its charge the stable one. The cell has one defect for about 100 O, and a uniform background cancels any charge. Its O are matched to the perfect film's by the least movement, which also names any vacant site, and a distance from the defect is from the nearest of that site and its H. r²SCAN and LAK are meta-GGAs, and HSE06 is a screened hybrid. A quadrupole coupling, as NMR sees it, is C_Q = eQV_zz/h, where V_zz is the largest principal value in size of the electric field gradient at the nucleus, with the atoms at rest and no spin. η is that tensor's asymmetry, from 0 to 1, and near 1 the sign of C_Q means little. Q is 2.85783 for ²H, −25.58 for ¹⁷O, 772 for ¹¹⁵In, 107 for ⁷¹Ga and 122 for ⁶⁷Zn, in mb (Pyykkö, Mol. Phys. 116, 1328, 2018), the last good to 8%. The cores are frozen, so their polarisation is left out. The atoms described are any H, any hydroxyl's O, the nearest metal to any H on metal and, where electrons are trapped, the nearby metal or pair of metals whose spheres gain most s electrons in r²SCAN. Beside an H, those must also match the metals that hold the electrons in our DFT code. If that leaves no O or no metal, the most changed one is added, which is that within 4 Å whose 1s level the defect moves most, up or down. In, Ga and Zn count as bonded to O within 2.65, 2.35 and 2.5 Å, and to H within 2.45, 2.2 and 2.25, and H to O within 1.3.", "film's_making": "The film is modelled by 8 cubic, periodic and stoichiometric cells of 168 atoms, with no surface and no hydrogen of their own. A learned potential cooled each from a melt, at 10 K/ps from 1,900 to 700 K, in a swollen box that it then released, which left it less dense, with wider voids. r²SCAN relaxed the cells to zero pressure, though a cube keeps a shear stress of about 1 GPa, and aged them: it put a vacancy (neutral, and +2) or a proton at each O, or a hydride beside each metal atom, relaxed, undid that and relaxed again, and kept any form that was over 0.04 eV lower with no O–O or metal–metal bond. A wider search can still find lower ones. A sputtered or ALD film isn't made so, and its structure may differ.", "known_errors": "Against PySCF's r²SCAN with all electrons in 11 small molecules, the gradients at In, Ga and Zn were on average 10 to 12% too small with the usual potentials, and 2 to 4% with semicore ones, which free the next s and p shells. With either they were about 4% too small at O, and 3% too large at H. In four cells of amorphous InGaZnO₄, semicore potentials raised In's by 10%, Ga's by 9% and Zn's by 4%. No value here is corrected for that. In five defects' cells with the usual potentials, a cutoff of 600 eV or four k-points moved an element's in r²SCAN by under 1% on average. No larger cell was tried, and no second code has repeated a film.", "lab_check": "Against seven measured couplings of Zn, Ga and O in crystalline oxides and hydroxides, r²SCAN's median miss was 20%, which misses our bar of 15%, LAK's 20% and HSE06's 18%. r²SCAN's were 20 to 26% too small at three Ga, 43% at the one Zn, and up to 17% too large at three O. With semicore potentials, which we tried afterwards, its median miss was 18%. We found none at In or H, or in a film.", "series": "Quadrupole couplings: oxygen vacancies in amorphous InGaZnO₄ of low density (5.53 g/cm³)", "cell": {"name": "cell 1, site 110", "atoms_with_no_defect": "In24 Ga24 Zn24 O96", "side_Å": 13.11, "film's_density_g/cm³": 5.53}, "charge": "0", "metals_about_the_vacant_site_in_the_perfect_film": "InGaZn", "atoms_within_4_Å_of_the_defect_or_described_below,_by_their_numbers_in_this_cell,_xyz_in_Å": "the vacant site: 0.00 0.00 0.00; Ga 33: -0.06 0.68 1.41; In 21: 1.66 -0.67 -0.34; Zn 53: -1.33 1.00 -0.83; O 90: -1.70 1.57 1.13; O 110: 0.14 2.17 -1.40; O 122: -0.05 -0.57 2.71; O 156: -1.92 -0.46 -1.99; O 113: 1.21 1.99 1.71; O 100: 1.32 -2.63 0.42; Zn 70: 1.28 2.83 -0.04; Zn 52: -0.23 -0.85 -3.02; O 116: 1.55 -1.30 -2.49; O 131: 3.13 -0.35 1.47; In 23: 0.81 -2.50 2.51; O 144: -2.65 2.14 -1.69; O 73: 3.77 -0.60 -1.01", "about_this_form": ["The film doesn't go back once this defect is undone, so its changes include a lasting rearrangement."], "nuclei": [{"nucleus": "¹⁷O of atom 113", "is": "the most changed O within 4 Å", "neighbours_(and_how_many_O_each_metal_has)": "Ga at 1.85 Å (3 O), Zn at 1.94 Å (4 O), In at 2.12 Å (6 O)", "from_the_defect_Å": 2.89, "in_the_perfect_film": "Ga at 1.90 Å (4 O), Ga at 1.94 Å (5 O), Zn at 1.99 Å (4 O), In at 2.24 Å (6 O)", "moved_from_there_Å": 0.16, "in_the_perfect_film_in_r²SCAN": {"C_Q_MHz": 2.32, "η": 0.4}, "C_Q_MHz": {"r²SCAN": 4.32, "LAK": 4.09, "HSE06": 4.46}, "η": {"r²SCAN": 0.88, "LAK": 0.86, "HSE06": 0.9}}, {"nucleus": "¹¹⁵In of atom 21", "is": "a metal with a share of the trapped electrons", "neighbours": "O at 2.14, 2.21, 2.24 and 2.36 Å; nearest metal Ga at 2.80 Å", "from_the_defect_Å": 1.82, "in_the_perfect_film": "O at 2.06, 2.07, 2.13, 2.17 and 2.26 Å; nearest metal Zn at 3.23 Å", "moved_from_there_Å": 0.26, "s_electrons_gained_in_r²SCAN": 0.13, "in_the_perfect_film_in_r²SCAN": {"C_Q_MHz": -152, "η": 0.38}, "C_Q_MHz": {"r²SCAN": -190, "LAK": -205, "HSE06": -213}, "η": {"r²SCAN": 0.42, "LAK": 0.4, "HSE06": 0.36}}, {"nucleus": "⁷¹Ga of atom 33", "is": "a metal with a share of the trapped electrons", "neighbours": "O at 1.81, 1.85 and 1.89 Å; nearest metal Zn at 2.59 Å", "from_the_defect_Å": 1.56, "in_the_perfect_film": "O at 1.80, 1.84, 1.84 and 1.90 Å; nearest metal Zn at 2.83 Å", "moved_from_there_Å": 0.44, "s_electrons_gained_in_r²SCAN": 0.06, "in_the_perfect_film_in_r²SCAN": {"C_Q_MHz": -22.5, "η": 0.52}, "C_Q_MHz": {"r²SCAN": -14.7, "LAK": -13.9, "HSE06": -15.0}, "η": {"r²SCAN": 0.91, "LAK": 0.8, "HSE06": 0.88}}], "other_atoms_within_4_Å": {"columns": "the atom (and its neighbours), its distance from the defect in Å, C_Q in MHz in the perfect film in r²SCAN, the same here in r²SCAN, LAK and HSE06, and η here in r²SCAN", "rows": ["Zn 53 (4 O) 1.85 43.0 -11.6 -11.6 -11.6 0.49", "O 90 (InGaZn2, was InGaZn) 2.58 5.53 6.34 5.86 6.54 0.69", "O 110 (GaZn2) 2.59 4.53 4.95 4.53 5.18 0.52", "O 122 (InGaZn, was InGa2Zn) 2.77 -2.98 4.62 4.24 4.76 0.31", "O 156 (In2Zn2) 2.80 3.24 2.03 1.73 2.24 0.80", "O 100 (In3Zn) 2.97 2.93 2.81 2.63 3.06 0.37", "Zn 70 (4 O) 3.11 -19.0 -17.1 -17.4 -17.9 0.21", "Zn 52 (4 O) 3.15 27.7 23.4 23.8 23.5 0.70", "O 116 (In2Zn2) 3.21 1.82 1.78 1.62 1.89 0.90", "O 131 (InGa2) 3.48 4.97 4.89 4.58 5.11 0.73", "In 23 (5 O) 3.64 -182 185 182 196 0.86", "O 144 (InZn3) 3.81 -3.32 -3.69 -3.56 -3.84 0.65", "O 73 (In2GaZn) 3.95 -2.30 -2.59 -2.50 -2.67 0.61"]}, "run_times": ["r²SCAN ground state, with core levels and field gradients, in VASP, 2 runs (167 to 168 atoms): 844 to 1,008 s each on 16 vCPUs (AMD EPYC).", "LAK ground state, with core levels and field gradients, in VASP (167 atoms): 814 s on 16 vCPUs (AMD EPYC).", "HSE06 ground state, with core levels and field gradients, in VASP (167 atoms): 3,347 s on 16 vCPUs (AMD EPYC)."]}